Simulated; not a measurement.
{"formula": "SrPd2As2", "space_group": "P4/mmm", "property": "relaxed structure and formation energy", "method": {"name": "r²SCAN", "program": "dft", "known_error": "On compounds other than oxides and halides in our tests, it missed measured formation enthalpies by 0.06 eV per atom and volumes by 1.6% on average. Its competing phases and elements may have used any of our builds. Put on one zero, their energies agreed within 0.13 meV per atom in nine of ten, but about one magnetic run in fifty ended in another state."}, "notes": ["A learned potential took the relaxation's first steps, and DFT finished it. No distortion of lower symmetry was looked for, except any that an order of spins or orbitals brings, so the crystal may be unstable against one.", "The hull is built from a list of measured and predicted phases of these elements, in the same method. Most of those were relaxed by a learned potential and then loosely by DFT, which in a few left the potential's cell as it was.", "In our tests the cohesive energies of 22 transition metals missed by 0.4 eV per atom on average, and a compound carries its elements' errors in proportion.", "The states at the Fermi level are averaged over about 0.1 eV.", "The formation energy is relative to fcc Sr (ferromagnetic in r²SCAN, unlike the real metal; the moments lower that metal by about 8 meV per Sr atom), fcc Pd (ferromagnetic in r²SCAN, unlike the real metal; the moments lower that metal by about 10 meV per Pd atom) and black As (not its usual form)."], "values": {"formation_energy_eV_per_atom": -0.822, "energy_above_hull_meV_per_atom": 18, "cohesive_energy_eV_per_atom": 3.97, "band_gap_eV": 0.0, "states_at_fermi_level_per_eV_per_atom": 0.26, "unenhanced_sommerfeld_coefficient_mJ_per_K2_per_mol_of_atoms": 0.61, "density_g_per_cm3": 7.39, "volume_Å3_per_atom": 20.25, "magnetic_order": "none", "dimensions_of_bonding": 3, "is_polar": false, "nearest_neighbours_Å": {"Pd–As": 2.57, "Sr–As": 3.32}, "neighbours": {"Sr": "8 As at 3.32 Å", "Pd": "4 As at 2.57 Å and 4 Pd at 3.04 Å", "As": "4 Pd at 2.57 Å, 2 As at 2.68 and 2.81 Å and 4 Sr at 3.32 Å"}, "shortest_distances_of_other_pairs_Å": {"Sr–Pd": 3.49}, "lowest_mixture_of_other_formulas": [{"formula": "Sr2Pd3As3", "space_group": "Immm", "share_of_atoms": 0.582, "formation_energy_eV_per_atom": -0.951, "structure_is_by_analogy": true}, {"formula": "SrPd3As2", "space_group": "C2/m", "share_of_atoms": 0.218, "formation_energy_eV_per_atom": -0.784, "structure_is_from": "Alexandria"}, {"formula": "SrPd4As6", "space_group": "C2/c", "share_of_atoms": 0.2, "formation_energy_eV_per_atom": -0.581, "structure_is_by_analogy": true}], "energy_above_that_mixture_meV_per_atom": 18}, "measured": ["Measured on SrPd2As2 (I4/mmm): Sommerfeld coefficient 1.29 mJ/(K² mol of atoms) (at low temperatures, from the normal-state heat capacity, on a single crystal).", "Measured on SrPd2As2 (I4/mmm): band gap 0 eV (a metal, no gap).", "Measured on SrPd2As2 (ThCr2Si2 type, collapsed tetragonal, I4/mmm): band gap 0 eV (a metal, no gap)."], "structure": {"cell": {"a": 4.293, "c": 5.492}, "sites": [["Sr", "1a", 0, 0, 0], ["Pd", "2e", 0, 0.5, 0.5], ["As", "2h", 0.5, 0.5, 0.244]], "relaxed_in": "r²SCAN", "before_relaxation": {"source": "a calculated one from the Alexandria database", "space_group": "P4/mmm", "cell": {"a": 4.342, "c": 5.493}, "sites": [["Sr", "1a", 0, 0, 0], ["Pd", "2e", 0, 0.5, 0.5], ["As", "2h", 0.5, 0.5, 0.2431]]}}, "notes_on_the_results": {"notes": ["Through its 8 As, Sr shares faces with 4 Sr, edges with 4 Sr and 8 Pd, and corners with 16 Pd. Through its 4 As, Pd shares edges with 4 Sr and 6 Pd, and corners with 8 Sr.", "Another structure of this formula, one from the Materials Project in space group I4/mmm, lies 17 meV per atom below the crystal. That structure has a formation energy of −0.839 eV per atom and 19.8 Å³ per atom, and is listed with 5 atoms in its primitive cell. On its own mesh of k-points, that structure's gap is zero in r²SCAN.", "No lower state came from starting with parallel spins."]}, "run_times": {"relaxation_and_ground_state": ["The learned potential PET-MAD, first guess at the structure, which DFT may not use (5 atoms): 13 s on 4 vCPUs (Intel Xeon).", "r²SCAN single point, 5 runs (5 atoms): from 6 s (96 k-points, spin-polarised) to 13 s (864 k-points) on 4 vCPUs, summing to 42 s.", "r²SCAN relaxation, 2 runs (5 atoms): 12 s (360 k-points, 6 steps) and 27 s (864 k-points, 5 steps) on 4 vCPUs (Intel Xeon).", "r²SCAN single point with band energies (5 atoms, 567 k-points, bands at 207 k-points): 8 s on 4 vCPUs (AMD EPYC).", "Together these used 6.8 vCPU-minutes."]}}